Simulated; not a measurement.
{"formula": "BaSc2As2O", "space_group": "P4/mmm", "property": "optical response and colour of a metal", "method": {"name": "r²SCAN", "program": "dft", "known_error": "In our tests on 21 metals, its reflectance near 633 nm missed the measured one by 4 percentage points in the median, but by 19 to 28 in copper, TiN and AuAl₂, and in an earlier test by 38 in VN."}, "notes": ["The spectrum is that of independent particles, without local fields or spin–orbit coupling. The free electrons' damping isn't calculated, but taken as 0.1 eV. The transitions between bands are smeared by 0.1 eV, and their lifetimes, which would smooth peaks and dips, are left out.", "A reflectance is a flat surface's at normal incidence, and the colour is that of its mirror reflection in daylight. They and ε are means over polarisations. The film is free-standing and has that mean ε, and the sunlight is AM1.5G. The sphere is far smaller than the wavelength, and a value for a range is a mean over photon energy.", "The lowest plasmon is taken as the first energy at which ε₁ rises through zero with an ε₂ under 2, or under 5 if that zero is sharp. The strongest peak of energy loss can lie far higher. Over 8 eV ε₁ often grazes zero, so the plasmon can be many eV wide, and another zero could have counted. Its energy hasn't been tested against measurement."], "values": {"unscreened_plasma_energy_of_free_electrons_eV": 2.12, "least_unscreened_plasma_energy_over_polarisations_eV": 1.67, "polarisation_of_plasmon_and_onset": "along c", "lowest_plasmon_eV": 9.57, "interband_onset_eV": null, "reflectance_percent": {"450 nm": 34, "550 nm": 29, "633 nm": 28, "650 nm": 29}, "permittivity_at_633_nm": {"ε1": 8.7, "ε2": 5.2}, "interband_ε2": {"0.5 eV": 1.8, "0.75 eV": 2.9, "1 eV": 3.7, "1.25 eV": 4.0, "1.5 eV": 5.2, "2 eV": 5.2, "3 eV": 10, "5 eV": 7.7}, "colour_CIELAB": {"L*": 61, "a*": 3, "b*": -7, "C*": 7}, "sunlight_absorbed_by_an_opaque_piece_percent": 69, "daylight_through_a_10_nm_film_percent": 53, "width_of_hyperbolic_range_eV": 0.03, "absorption_of_a_small_sphere_in_water_um2_per_um3": {"400 to 700 nm": 8.5, "700 to 1350 nm": 5.2}, "mean_interband_ε2_from_800_to_2500_nm": 3.6}, "structure": {"cell": {"a": 4.264, "c": 7.277}, "sites": [["Ba", "1a", 0, 0, 0], ["Sc", "2e", 0, 0.5, 0.5], ["As", "2h", 0.5, 0.5, 0.2495], ["O", "1b", 0, 0, 0.5]], "relaxed_in": "r²SCAN", "starting_structure": "a calculated one, made by putting other elements into a structure from the Materials Project or the Crystallography Open Database and relaxing it with the learned potential PET-OMat"}, "ground_state": {"method": "r²SCAN", "program": "dft", "energy_above_hull_meV_per_atom": 38, "magnetic_order": "none"}, "notes_on_the_results": {"notes": ["The free electrons' plasma energy is 2.12 eV (1.7 across c and 2.8 along c). The plasmon is given for light polarised along c, where the crystal conducts best. That polarisation's ε₁ first rises through zero at 0.83 eV, but with an ε₂ of 9.1 that is too damped to count as a plasmon. The lowest zero that is sharp, or has little loss, is the plasmon at 9.57 eV.", "Up to 8 eV, the mean ε₂ of the transitions between bands has local peaks of 10 at 3.3 eV, 10 at 4.4 eV and 8.5 at 5.7 eV. For light polarised along c, the ε₂ of the transitions between bands is already over 1 at 0.3 eV, the lowest energy that is looked at, so no onset is given. A clear window, in which it stays under 1 just above the plasmon, is looked for only where the plasmon lies under 5 eV.", "At 633 nm, by axis, ε is 11 + 5.9i across c and 3.9 + 3.8i along c. Depending on the polarisation, it reflects 33% across c and 20% along c, a contrast of 13 points.", "The absorption of a small sphere of it in water has no strong, clear peak between 0.5 and 5 eV, but rises to 59 μm² per μm³ by 5 eV. The sphere's plasmon needs ε₁ near −3.5 and a small ε₂.", "From 4.59 eV to 4.90 eV, ε₁ is negative for one polarisation and positive for another, and that is the widest of several such stretches. But to count as hyperbolic it has to be larger in size than ε₂ in both, and no such range is 0.05 eV wide. Within that stretch it comes nearest at 4.84 eV, where ε is 0.96 + 9.7i across c and −0.89 + 9.5i along c."]}, "run_times": {"this_property": ["r²SCAN single point with independent-particle optics (6 atoms, 432 k-points, 88 bands, k·p interpolation between the k-points): 42 s on 4 vCPUs (AMD EPYC)."]}}